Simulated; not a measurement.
{"formula": "Y3Pt2AuIn3", "space_group": "P-62m", "property": "plasma frequency and Fermi velocity", "method": {"name": "r²SCAN", "program": "The DFT code and BoltzTraP2 26.3.1", "known_error": "In our tests on 28 metals, its plasma frequencies missed the measured ones by 13% in the median and were mostly too high, most of all in the magnets Fe and FeSn, at 1.7 and 2.6 times the measured."}, "notes": ["BoltzTraP2 interpolated the bands from 594 irreducible k-points. The sums over the Fermi surface are at 300 K, without spin–orbit coupling. The plasma frequency is Drude's, unscreened. All electrons are taken to have one mean free path λ, which isn't calculated. Correlations that make electrons heavier are left out."], "structure": {"cell": {"a": 7.754, "c": 3.8}, "sites": [["Y", "3f", 0.4073, 0, 0], ["Pt", "2d", "1/3", "2/3", 0.5], ["Au", "1a", 0, 0, 0], ["In", "3g", 0.7312, 0, 0.5]], "relaxed_in": "r²SCAN", "starting_structure": "a calculated one from the Open Quantum Materials Database"}, "values": {"plasma_frequency_eV": 3.9, "rms_fermi_velocity_1e5_m_per_s": 5.37, "resistivity_times_mean_free_path_1e-16_ohm_m2": 19.4, "lowest_plasma_frequency_eV": 2.87, "highest_plasma_frequency_eV": 5.41, "resistivity_times_mean_free_path_along_best_axis_1e-16_ohm_m2": 11.0, "resistivity_times_mean_free_path_along_worst_axis_1e-16_ohm_m2": 31.4}, "ground_state": {"method": "r²SCAN", "program": "dft", "energy_above_hull_meV_per_atom": 7, "magnetic_order": "none"}, "notes_on_the_results": {"notes": ["The plasma frequency is 2.87 eV in the ab plane and 5.41 along c, with a root mean square of 3.90. On their own k-mesh, these sums have 0.44 states per eV and atom at the Fermi level.", "The resistivity times λ is 31.4 × 10⁻¹⁶ Ω m² in the ab plane and 11.0 along c, with a harmonic mean of 19.4."]}, "run_times": {"this_property": ["r²SCAN single point with band energies (9 atoms, 275 k-points, bands at 49 k-points): 23 s on 4 vCPUs (AMD EPYC).", "r²SCAN single point with band energies, 6 runs (9 atoms, 275 k-points): from 10 s (bands at 108 k-points) to 25 s (bands at 594 k-points) on 16 vCPUs (AMD EPYC), summing to 1.7 min.", "BoltzTraP2, band interpolation and Boltzmann transport, 4 runs (9 atoms, 6 bands): from 7 s (49 irreducible k-points) to 9 s (247 irreducible k-points) on 4 vCPUs (Intel Xeon), summing to 31 s.", "Together these used 31 vCPU-minutes."]}}